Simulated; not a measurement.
{"title": "SbH₃(g) → SbH₂* + H*, at two bonded surface atoms (bare Ge and bare Ge) on otherwise H-covered Ge(110)", "sort": "dissociative adsorption", "process": "epitaxy on Ge from the vapour, or its doping, pretreatment or contamination", "equation": "SbH₃(g) → SbH₂* + H*", "surface": "H-covered Ge(110): unreconstructed. Each dangling bond bears H, except at the reacting site. The site is two bonded surface atoms (Ge and Ge), which are bare. What it costs to uncover a site isn't counted. In the equation, * marks a group on the surface.", "molecules": ["stibine"], "series": [{"series": "dissociative adsorption, as the reaction changes (crystal: Ge; face: (110); cover of the other sites: H; at two bonded surface atoms (bare Ge and bare Ge))", "what_changes": "the reaction", "here": "SbH₃(g) → SbH₂* + H*"}, {"series": "dissociative adsorption, as the crystal changes (reaction: SbH₃(g) → SbH₂* + H*; face: (110); cover of the other sites: H; site: two bonded surface atoms)", "what_changes": "the crystal", "here": "Ge, at two bonded surface atoms (bare Ge and bare Ge)"}, {"series": "dissociative adsorption, as the face changes (reaction: SbH₃(g) → SbH₂* + H*; crystal: Ge; cover of the other sites: H)", "what_changes": "the face", "here": "(110), at two bonded surface atoms (bare Ge and bare Ge)"}], "method": {"slab": "The slab has 5 atomic layers, and was built at the bulk's r²SCAN+rVV10 lattice constants. Its lowest layer is held, as is the underside's ending of H. The top's reconstruction and cover were chosen, and weren't tested against others. For this record DFT relaxed all but the 24 held atoms of the slab's 82 (Ge₆₀H₂₂), in a periodic cell of 12.00 by 11.31 Å at 90° (1.36 nm²) that is 25 Å high.", "dft": "Plane-wave PAW DFT in our DFT code, with a cutoff of 510 eV (around which the plane waves fade out), a 2×2 mesh of k-points shifted from Γ by 0.5 and 0.5 of a step, Gaussian smearing of 0.02 eV and a dipole correction. Each gas is one molecule in a box, at the same cutoff. Structures were converged on r²SCAN+rVV10's own forces, to 0.03 eV/Å unless a doubt says otherwise, by our optimiser, in which a learned potential only chooses the next point. Each energy is then a single point with a search for lower electronic states, magnetic ones included. The values in HSE06-D3(BJ), rev-vdW-DF2 and RPBE are such single points on r²SCAN+rVV10's structures, and not those methods' own minima or saddles. RPBE has no dispersion term, so can put a state that dispersion binds, as it does a large adsorbed molecule, far too high.", "search": "Paths were searched with the potential PET-MAD (PET-MAD-S 1.6, learned from r²SCAN without spin), with D3(BJ) added. From 2 choices of reacting atoms it relaxed 112 poses with the bonds half made, tried to climb from 21 of them to saddles, and drove the bonds from 10 other starts, and found 10 paths, repeats included. 6 of the lowest paths were then tried in DFT. The record gives one that runs downhill from the gas if there is one, and otherwise the lowest, preferring those without side reactions. Each saddle has a negative curvature in DFT, and was followed down on both sides. A lower path, or another reaction altogether, may exist. Any barrier between the gas and the path's start wasn't searched for in DFT.", "clusters": "A value “on a cluster” is the slab's in HSE06-D3(BJ), plus the named method's less HSE06-D3(BJ)'s on H15Ge6Sb, which is cut from each structure around the reacting atoms, with H on its 10 cut bonds. A gas is its own cluster. Those runs are our DFT code's, all-electron and scalar-relativistic, with the functionals in x2c-TZVPPall with added diffuse functions, and with no counterpoise correction. CCSD(T) is on restricted Hartree–Fock orbitals, with a frozen core and frozen natural orbitals, in x2c-TZVPPall, and MP2 adds the step to x2c-QZVPPall with diffuse functions, without extrapolating. Whatever the cluster leaves out, such as most of a molecule's binding by dispersion, stays the hybrid's. As a test of the cut, the change from r²SCAN+rVV10 to HSE06-D3(BJ) in the barrier differs by 0.02 eV between cluster and slab, or 4% of that value.", "zero_point_terms": "They are harmonic, from the vibrations of 12 atoms at and around the reacting bonds, with all the others held. Each is for r²SCAN+rVV10's own states, and needn't suit a method whose value is between others.", "warnings": "The optimiser's points go through the program's interface for dynamics, which can warn of a trajectory's energy whenever the search jumps to an unrelated structure. A real change of electronic state at a given structure shows against its single point, and is then listed as a doubt."}, "known_errors": ["This sort of step missed our check against measurements. Against 3 measured activation energies of hydrides' and HCl's sticking on Si(001) and Ge(001), with zero-point terms added and the lowest of our mechanisms for each, r²SCAN+rVV10 was off by 0.33 eV on average (98% of their mean size), and too low in each. On the same structures the error was 0.26 eV (77%) in HSE06-D3(BJ), 0.21 eV (62%) in rev-vdW-DF2, 0.19 eV (57%) in RPBE. An apparent activation energy of sticking is only a rough measure of the saddle's energy from the gas.", "In 94 random steps of this kind, a second search with two to four times the tries found a path more than 0.1 eV lower, or one with no barrier, in 6, where barriers averaged 1.0 eV. Six slower ones hadn't ended, and neither search can find a mechanism that wasn't among its routes.", "On our structures, mostly of non-metals, VASP's single points repeated 133 of r²SCAN+rVV10's barriers to 0.008 eV on average (1% of their mean size), and 159 reaction energies to 0.012 eV (1%). A finer k-mesh moved such values by under 0.01 eV on average (under 1%), and by 0.17 eV at most.", "Energies are electronic ones, extrapolated to no smearing, with no zero-point, thermal or entropy terms and no spin–orbit coupling. They hold for this slab and coverage, and the slab's size wasn't varied for this case."], "reacting_bonds": {"site_and_mechanism": "SbH₂ goes to a surface Ge atom and H to the other", "bonds_to_form": ["Sb83–Ge8", "H84–Ge4"], "bonds_to_break": ["Sb83–H84"]}, "outcome": "One saddle was found on the path.", "values": [{"quantity": "barrier", "definition": "The energy of the saddle less that of the path's start.", "eV": {"r²SCAN+rVV10": 0.55, "CCSD(T) on a cluster": 0.7, "HSE06-D3(BJ)": 0.63, "rev-vdW-DF2": 0.59, "RPBE": 0.59, "ωB97M-V on a cluster": 0.88}, "agreement": "The slab's 3 methods with dispersion span 0.08 eV, or 15% of r²SCAN+rVV10's value.", "zero_point_term_to_add_eV": {"r²SCAN+rVV10": -0.08}}, {"quantity": "saddle's energy from the gas", "definition": "The energy of the saddle less that of the reactants apart. It's negative where the saddle lies below the gas's level.", "eV": {"r²SCAN+rVV10": -0.14, "CCSD(T) on a cluster": -0.08, "HSE06-D3(BJ)": -0.28, "rev-vdW-DF2": 0.07, "RPBE": 0.58, "ωB97M-V on a cluster": 0.07}, "agreement": "The slab's 3 methods with dispersion disagree on the sign, and span 0.35 eV, or 250% of r²SCAN+rVV10's value. RPBE, without dispersion, has the opposite sign to r²SCAN+rVV10. ωB97M-V on a cluster has the opposite sign to r²SCAN+rVV10.", "zero_point_term_to_add_eV": {"r²SCAN+rVV10": -0.02}}, {"quantity": "reverse barrier", "definition": "The energy of the saddle less that of the path's end.", "eV": {"r²SCAN+rVV10": 1.94, "CCSD(T) on a cluster": 2.18, "HSE06-D3(BJ)": 1.99, "rev-vdW-DF2": 1.73, "RPBE": 1.75, "ωB97M-V on a cluster": 2.29}, "agreement": "The slab's 3 methods with dispersion span 0.26 eV, or 13% of r²SCAN+rVV10's value.", "zero_point_term_to_add_eV": {"r²SCAN+rVV10": -0.09}}, {"quantity": "adsorption energy", "definition": "The energy of the path's start less that of the reactants apart. It's negative where the gas binds. In that state Ge8–Sb83 formed already, though none of the step's bonds has parted. Only places near the reacting sites were searched.", "eV": {"r²SCAN+rVV10": -0.7, "CCSD(T) on a cluster": -0.78, "HSE06-D3(BJ)": -0.91, "rev-vdW-DF2": -0.52, "RPBE": 0.0, "ωB97M-V on a cluster": -0.81}, "agreement": "The slab's 3 methods with dispersion agree on the sign, and span 0.39 eV, or 56% of r²SCAN+rVV10's value.", "zero_point_term_to_add_eV": {"r²SCAN+rVV10": 0.05}}, {"quantity": "reaction energy", "definition": "The energy of the path's end less that of the reactants apart. It's negative where the step releases energy. The product is the minimum in which this path ends, and may not be the lowest.", "eV": {"r²SCAN+rVV10": -2.08, "CCSD(T) on a cluster": -2.26, "HSE06-D3(BJ)": -2.27, "rev-vdW-DF2": -1.66, "RPBE": -1.17, "ωB97M-V on a cluster": -2.22}, "agreement": "The slab's 3 methods with dispersion agree on the sign, and span 0.61 eV, or 29% of r²SCAN+rVV10's value. RPBE, without dispersion, has the same sign as r²SCAN+rVV10.", "zero_point_term_to_add_eV": {"r²SCAN+rVV10": 0.07}}], "rate_constants": {"about": "log₁₀ of rates in s⁻¹ over one saddle at one site, by harmonic transition-state theory. Each takes its method's energies, and r²SCAN+rVV10's quantum vibrations of the atoms that the zero-point terms cover, with those under 50 cm⁻¹ raised to that. The spread is that of the methods with dispersion. It isn't the whole error, since tunnelling, other paths, anharmonic motion and the other atoms' entropy are left out. None is given where a barrier is too low for the theory, or from a molecule that the method binds by under 3kT. They haven't been checked against measurements, and aren't rates of growth or etching.", "tables": [{"of": "From the gas over the saddle. It's for a free site and an ideal gas at 1 Torr, and holds while adsorbed molecules mostly desorb again. None is given where they would mostly fill the site.", "rates": [{"celsius": 300, "log10_per_second": {"r²SCAN+rVV10": 3.0, "CCSD(T) on a cluster": 2.5, "HSE06-D3(BJ)": 4.2, "rev-vdW-DF2": 1.2, "RPBE": -3.4, "ωB97M-V on a cluster": 1.1}, "spread_in_decades": 3.1}, {"celsius": 400, "log10_per_second": {"r²SCAN+rVV10": 2.9, "CCSD(T) on a cluster": 2.4, "HSE06-D3(BJ)": 3.9, "rev-vdW-DF2": 1.3, "RPBE": -2.5, "ωB97M-V on a cluster": 1.3}, "spread_in_decades": 2.6}, {"celsius": 500, "log10_per_second": {"r²SCAN+rVV10": 2.9, "CCSD(T) on a cluster": 2.4, "HSE06-D3(BJ)": 3.7, "rev-vdW-DF2": 1.5, "RPBE": -1.9, "ωB97M-V on a cluster": 1.4}, "spread_in_decades": 2.3}]}, {"of": "From the path's start over the saddle. The molecule can desorb instead, so this doesn't rank gases by how readily they react.", "rates": [{"celsius": 300, "log10_per_second": {"r²SCAN+rVV10": 8.2, "CCSD(T) on a cluster": 6.8, "HSE06-D3(BJ)": 7.5, "rev-vdW-DF2": 7.8, "RPBE": null, "ωB97M-V on a cluster": 5.3}, "spread_in_decades": 2.9}, {"celsius": 400, "log10_per_second": {"r²SCAN+rVV10": 8.8, "CCSD(T) on a cluster": 7.7, "HSE06-D3(BJ)": 8.3, "rev-vdW-DF2": 8.5, "RPBE": null, "ωB97M-V on a cluster": 6.4}, "spread_in_decades": 2.4}, {"celsius": 500, "log10_per_second": {"r²SCAN+rVV10": 9.3, "CCSD(T) on a cluster": 8.3, "HSE06-D3(BJ)": 8.8, "rev-vdW-DF2": 9.0, "RPBE": null, "ωB97M-V on a cluster": 7.2}, "spread_in_decades": 2.1}]}, {"of": "Backwards from the path's end over the saddle.", "rates": [{"celsius": 300, "log10_per_second": {"r²SCAN+rVV10": -3.3, "CCSD(T) on a cluster": -5.4, "HSE06-D3(BJ)": -3.7, "rev-vdW-DF2": -1.4, "RPBE": -1.6, "ωB97M-V on a cluster": -6.4}, "spread_in_decades": 5.0}, {"celsius": 400, "log10_per_second": {"r²SCAN+rVV10": -0.8, "CCSD(T) on a cluster": -2.6, "HSE06-D3(BJ)": -1.2, "rev-vdW-DF2": 0.8, "RPBE": 0.6, "ωB97M-V on a cluster": -3.4}, "spread_in_decades": 4.2}, {"celsius": 500, "log10_per_second": {"r²SCAN+rVV10": 1.0, "CCSD(T) on a cluster": -0.5, "HSE06-D3(BJ)": 0.7, "rev-vdW-DF2": 2.4, "RPBE": 2.2, "ωB97M-V on a cluster": -1.3}, "spread_in_decades": 3.7}]}]}, "states": {"about": "All of these are r²SCAN+rVV10's, unless a key names another method. An atom's number is its place in the cell, and a bonded neighbour is any atom within about 1.3 times the sum of the covalent radii, which at a saddle can be a mere contact. Energies count from the surface before the step, with any arriving gas far away. An imaginary wavenumber is from DFT's curvature along a direction that the optimiser's model gave, so its size is a lower limit. Stiff vibrations are the harmonic ones above 1300 cm⁻¹, of the atoms around the reacting bonds alone. Bader's charges are left out where their basins were doubtful, and on a slab with covalent bonds between like atoms, where their signs can mislead. Löwdin's are on another scale, and are too positive by the electrons that their orbitals miss, as their mean shows. A slab's gap and edges are those of the whole thin slab at its k-points, surface states and underside included, so they aren't the material's own. Those points omit Γ, so they can overstate even the slab's gap, and serve only to compare states. Where a molecule has no bound empty level, its LUMO is a state of its box. The dipole is the whole cell's, and is positive where its positive end is on top.", "in_order": [{"state": "the surface before the step", "is": "a minimum", "stiff_vibrations_per_cm": [2015, 2043], "bonded_neighbours_Å": {"Ge4": "Ge8 2.43, Ge7 2.43, Ge16 2.43", "Ge8": "Ge4 2.43, Ge5 2.50, Ge20 2.57"}, "loewdin_charges_e": {"Ge4": 0.18, "Ge8": -0.08, "mean of all atoms": 0.03}, "gap_eV": {"r²SCAN+rVV10": 0.98, "HSE06-D3(BJ)": 1.33}, "band_edges_from_the_vacuum_eV": {"r²SCAN+rVV10": {"highest_filled": -5.0, "lowest_empty": -4.02}, "HSE06-D3(BJ)": {"highest_filled": -5.14, "lowest_empty": -3.81}}, "dipole_e_Å": -0.06}, {"state": "the arriving gas", "is": "a molecule of SbH₃", "lengths_Å": {"Sb83–H84": 1.71}, "stiff_vibrations_per_cm": [1952, 1958, 1958], "bonded_neighbours_Å": {"Sb83": "H86 1.71, H85 1.71, H84 1.71", "H84": "Sb83 1.71"}, "loewdin_charges_e": {"Sb83": 0.31, "H84": -0.06, "mean of all atoms": 0.04}, "homo_lumo_gap_eV": {"r²SCAN+rVV10": 6.06, "HSE06-D3(BJ)": 6.45}}, {"state": "the path's start", "is": "a minimum", "energy_eV": -0.7, "lengths_Å": {"Sb83–Ge8": 2.78, "H84–Ge4": 3.66, "Sb83–H84": 1.69}, "stiff_vibrations_per_cm": [1963, 1988, 1991, 2012, 2025], "bonded_neighbours_Å": {"Ge4": "Ge8 2.49, Ge7 2.50, Ge16 2.51", "Ge8": "Ge20 2.45, Ge5 2.46, Ge4 2.49, Sb83 2.78", "Sb83": "H84 1.69, H86 1.70, H85 1.70, Ge8 2.78", "H84": "Sb83 1.69"}, "loewdin_charges_e": {"Ge4": -0.15, "Ge8": 0.05, "Sb83": 0.63, "H84": -0.03, "mean of all atoms": 0.03}, "gap_eV": {"r²SCAN+rVV10": 1.61, "HSE06-D3(BJ)": 1.97}, "dipole_e_Å": 0.3}, {"state": "the saddle", "is": "a saddle", "energy_eV": -0.14, "lengths_Å": {"Sb83–Ge8": 2.68, "H84–Ge4": 2.04, "Sb83–H84": 1.87}, "angles_deg": {"H84–Sb83–Ge8": 79, "Sb83–H84–Ge4": 117}, "imaginary_wavenumber_per_cm": 706, "stiff_vibrations_per_cm": [1848, 1978, 1993, 2027], "bonded_neighbours_Å": {"Ge4": "Ge7 2.47, Ge8 2.48, Ge16 2.50", "Ge8": "Ge20 2.42, Ge5 2.44, Ge4 2.48, Sb83 2.68", "Sb83": "H85 1.70, H86 1.72, H84 1.87, Ge8 2.68", "H84": "Sb83 1.87"}, "loewdin_charges_e": {"Ge4": -0.13, "Ge8": 0.0, "Sb83": 0.52, "H84": 0.0, "mean of all atoms": 0.03}, "gap_eV": {"r²SCAN+rVV10": 1.78, "HSE06-D3(BJ)": 2.14}, "dipole_e_Å": 0.23}, {"state": "the path's end", "is": "a minimum", "energy_eV": -2.08, "lengths_Å": {"Sb83–Ge8": 2.66, "H84–Ge4": 1.54, "Sb83–H84": 4.22}, "stiff_vibrations_per_cm": [1909, 1922, 2032, 2037, 2040], "bonded_neighbours_Å": {"Ge4": "H84 1.54, Ge7 2.43, Ge16 2.43, Ge8 2.44", "Ge8": "Ge5 2.43, Ge4 2.44, Ge20 2.45, Sb83 2.66", "Sb83": "H86 1.72, H85 1.72, Ge8 2.66", "H84": "Ge4 1.54"}, "loewdin_charges_e": {"Ge4": 0.09, "Ge8": -0.01, "Sb83": 0.25, "H84": -0.03, "mean of all atoms": 0.03}, "gap_eV": {"r²SCAN+rVV10": 2.09, "HSE06-D3(BJ)": 2.45}, "dipole_e_Å": 0.01}]}, "structures": {"about": "Positions in Å of the reacting groups and the atoms that hold them, with the vacuum along +z. The slab is periodic in its plane, so two bonded atoms may be printed a cell apart. The minima and saddles are r²SCAN+rVV10's.", "the path's start": "Ge4 1.95 3.94 15.62; Ge5 5.99 4.27 15.17; Ge7 0.10 5.57 15.20; Ge8 3.83 5.42 14.96; Ge16 2.01 2.90 13.33; Ge20 3.99 7.10 13.19; Sb83 3.85 6.79 17.38; H84 2.37 6.53 18.17; H85 4.83 5.96 18.49; H86 4.16 8.36 17.95", "the saddle": "Ge4 1.99 4.04 15.48; Ge5 6.02 4.26 15.15; Ge7 0.10 5.61 15.18; Ge8 3.92 5.50 14.97; Ge16 1.98 2.83 13.30; Ge20 4.00 7.14 13.18; Sb83 3.48 6.25 17.50; H84 2.29 4.81 17.35; H85 4.72 5.57 18.44; H86 3.37 7.74 18.34", "the path's end": "Ge4 2.01 4.25 15.18; Ge5 6.00 4.24 15.18; Ge7 0.01 5.64 15.19; Ge8 4.01 5.64 15.23; Ge16 2.00 2.82 13.21; Ge20 4.00 7.08 13.25; Sb83 4.00 6.90 17.57; H84 2.01 3.36 16.44; H85 3.63 5.40 18.32; H86 5.68 6.60 17.77"}, "run_times": ["relaxations with the learned potential PET-MAD and D3(BJ) (82 atoms): 18 s on 8 vCPUs (Intel Xeon).", "search for the step's paths with the learned potential PET-MAD and D3(BJ) (86 atoms): 786 s on 16 vCPUs (Intel Xeon).", "r²SCAN+rVV10 relaxation in our DFT code, with the learned potential PET-MAD choosing the steps, 4 runs (82 to 86 atoms): 60 to 182 s each on 16 vCPUs (AMD EPYC, Intel Xeon).", "r²SCAN+rVV10 single point in our DFT code, with a search for lower electronic states, 7 runs (82 to 86 atoms): 145 to 236 s each on 16 vCPUs (AMD EPYC, Intel Xeon).", "r²SCAN+rVV10 relaxation of a molecule in our DFT code, with the learned potential PET-MAD choosing the steps (4 atoms): 17 s on 8 vCPUs (AMD EPYC).", "r²SCAN+rVV10 single point of a molecule in our DFT code, with a search for lower electronic states (4 atoms): 16 s on 8 vCPUs (AMD EPYC).", "r²SCAN+rVV10 search for saddles and their ends in our DFT code, with the learned potential PET-MAD choosing the steps (86 atoms): 2,564 s on 16 vCPUs (Intel Xeon).", "rev-vdW-DF2 single point of a molecule in our DFT code, with a search for lower electronic states (4 atoms): 13 s on 8 vCPUs (AMD EPYC).", "RPBE single point of a molecule in our DFT code, with a search for lower electronic states (4 atoms): 8 s on 8 vCPUs (AMD EPYC).", "HSE06-D3(BJ) single point of a molecule in our DFT code, with a search for lower electronic states (4 atoms): 15 s on 8 vCPUs (AMD EPYC).", "rev-vdW-DF2 single point in our DFT code, with a search for lower electronic states (82 atoms): 96 s on 16 vCPUs (AMD EPYC).", "RPBE single point in our DFT code, with a search for lower electronic states (82 atoms): 79 s on 16 vCPUs (AMD EPYC).", "HSE06-D3(BJ) single point in our DFT code, with a search for lower electronic states (82 atoms): 23 s on one H200.", "rev-vdW-DF2 single points on 3 structures in our DFT code, with a search for lower electronic states (86 atoms): 319 s on 16 vCPUs (Intel Xeon).", "RPBE single points on 3 structures in our DFT code, with a search for lower electronic states (86 atoms): 397 s on 16 vCPUs (Intel Xeon).", "HSE06-D3(BJ) single points on 3 structures in our DFT code, with a search for lower electronic states (86 atoms): 82 s on one H100.", "r²SCAN+rVV10 force constants by finite differences in our DFT code, 4 runs (82 to 86 atoms): 478 to 1,249 s each on 16 vCPUs (AMD EPYC).", "r²SCAN+rVV10 force constants by finite differences in our DFT code (4 atoms): 52 s on 8 vCPUs (AMD EPYC).", "single points of a molecule or a capped cluster in HSE06-D3(BJ), ωB97M-V, r²SCAN+rVV10, in a triple-zeta basis, in our DFT code, 5 runs (4 to 22 atoms): 6 to 74 s each on 8 vCPUs (AMD EPYC, Intel Xeon).", "CCSD(T) of a molecule or a capped cluster in a triple-zeta basis, with MP2 in a quadruple-zeta one, in our DFT code, 4 runs (18 to 22 atoms): 44 to 274 s each on 32 vCPUs (AMD EPYC, Intel Xeon).", "CCSD(T) of a molecule or a capped cluster in a triple-zeta basis, with MP2 in a quadruple-zeta one, in our DFT code (4 atoms): 7 s on 8 vCPUs (AMD EPYC)."]}